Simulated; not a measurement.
{"material": "NbRh₃ on Ga₂AsSb(001)", "family": "metallic compounds on III–V and II–VI semiconductors", "design": {"semiconductor": "Ga2AsSb", "face": "(001)", "contact": "NbRh3"}, "name": "NbRh₃ on Ga₂AsSb(001)", "semiconductor": "Ga2AsSb", "semiconductor_face": "(001)", "contact": "NbRh3", "contact_structure": "relaxed from COD 1539040", "contact_space_group": "Pm-3m", "spin": "none, so any magnetic order is left out", "terminating_element": null, "segregated_element": null, "method": "Periodic cells of alternating semiconductor and contact, each with two interfaces and its own orientation of the contact, which takes the strain. The learned potential PET-MAD chose each cell's endings and arrangement. Our DFT code then relaxed all but the semiconductor's middle in r²SCAN (PAW, 480 eV). A barrier joins r²SCAN's Fermi level to the bulk's HSE06 band edges through the electrostatic potential in that middle, with spin–orbit coupling in the valence edge. It and the interface energy are means of the cell's two interfaces. The interface energy is against the bulk semiconductor and the strained contact, whose strain energy is the learned potential's, at the chemical potentials given, which are in the middle of any range that is left free, and against the pure element for any added atoms. That with no reservoir has each cell at the potentials that favour it least, of those that the two crystals allow with the difference between the two mixed elements held as given. A relaxation has settled once its forces are under 0.12 eV/Å and the next step promises under 0.03 eV, or once they are under 0.35 eV/Å and two steps have gained under 0.03 eV.", "check_against_measurements": {"summary": "This method failed its comparison with measurements on such contacts. Against 47 published barriers of cleanly laid contacts on III–V crystals, nearly all pure metals and two on an antimony-covered face, it was 0.30 eV off (root mean square), and 0.19 eV too low on average. The difference between two contacts on one crystal was 0.22 eV off, which is worse than the 0.17 eV of predicting none, though the difference between two semiconductors under one metal did beat that. These compounds, the ordered alloys and interface energies are unchecked. So these values are this method's, and aren't known to be a real contact's.", "properties": {}}, "notes": ["arsenic's chemical potential is against its layers as r²SCAN relaxed them, which lie much further apart than in grey arsenic", "every interface is clean and at 0 K; the search lets the outer 3 to 4 Å of each crystal mix, which for a reactive metal can take up most or all of the contact, as that may be only 11 Å thick", "the search is short and can miss the lowest arrangement, and the barriers have no image lowering or band bending", "the k-mesh is shifted to leave out the zone's centre, so states at a band's very edge aren't sampled; a negative barrier means that the Fermi level lies in the band, and its size is rough", "VASP supplied the band edges' small steps from the k-mesh to the true extrema, and the spin–orbit shift", "the two mixed elements' chemical potentials differ as the energies of formation of GaAs and GaSb do, or as nearly as the contact allows", "Ga₂AsSb is an ordered crystal, which stands for the alloy with equal parts", "a parent compound's calculated gap is 0.2 to 0.4 eV too narrow, so this crystal's is probably narrower than the real alloy's"], "caution": "Some of these results are doubtful; see the notes after them.", "electron_barrier_eV": 0.17, "hole_barrier_eV": 0.24, "hse06_band_gap_eV": 0.41, "interface_energy_J_per_m2": 0.62, "interface_energy_with_no_reservoir_J_per_m2": 0.96, "values_are": "means over the cells", "cells_without_a_result": 0, "barrier_standard_error_eV": 0.1, "barrier_standard_error_is": "from the 0.14 eV by which such a contact's cells usually scatter", "chemical_potentials_against_the_elements_eV": {"Ga": -0.2, "As": -0.63, "Sb": -0.2, "Nb": -1.15, "Rh": -0.38}, "cells": [{"contact_face": "(110)", "contact_strains_percent": [2.5, -3.4], "area_angstrom2": 104.6, "formula": "As24Ga55Nb20Rh68Sb24", "electron_barrier_eV": 0.22, "hole_barrier_eV": 0.19, "interface_energy_J_per_m2": 0.69, "rough_electron_barriers_at_the_semiconductors_upper_and_lower_faces_from_the_field_in_its_middle_eV": [0.33, 0.11], "k_mesh": [4, 2, 1], "largest_force_eV_per_angstrom": 0.198, "relaxation_settled": true, "thickest_mixed_layer_angstrom": 2.4, "contact_atoms": 88, "contact_atoms_over_3.6_angstrom_from_the_semiconductors": 37, "structure_from_the_learned_potential": {"lattice_angstrom": [[4.176, 8.351, 0.0], [-8.351, 8.351, 0.0], [-1.182, 6.175, 36.59]], "species": ["Rh", "Rh", "Rh", "Rh", "Rh", "Rh", "Rh", "Rh", "Rh", "Rh", "Nb", "Nb", "Nb", "Nb", "Rh", "Rh", "Rh", "Rh", "Nb", "Ga", "Ga", "Ga", "Rh", "Rh", "Rh", "Rh", "Rh", "Rh", "Rh", "Rh", "Ga", "Ga", "Ga", "Ga", "Sb", "Sb", "Sb", "Sb", "Sb", "Sb", "Ga", "Ga", "Ga", "Ga", "Ga", "Ga", "As", "As", "As", "As", "As", "As", "Ga", "Ga", "Ga", "Ga", "Ga", "Ga", "Sb", "Sb", "Sb", "Sb", "Sb", "Sb", "Ga", "Ga", "Ga", "Ga", "Ga", "Ga", "As", "As", "As", "As", "As", "As", "Ga", "Ga", "Ga", "Ga", "Ga", "Ga", "Sb", "Sb", "Sb", "Sb", "Sb", "Sb", "Ga", "Ga", "Ga", "Ga", "Ga", "Ga", "As", "As", "As", "As", "As", "As", "Ga", "Ga", "Ga", "Ga", "Ga", "Ga", "Sb", "Sb", "Sb", "Sb", "Sb", "Sb", "Ga", "Ga", "Ga", "Ga", "Ga", "Ga", "As", "As", "Rh", "Ga", "As", "As", "Rh", "As", "As", "Rh", "Ga", "Ga", "Ga", "Rh", "Rh", "Rh", "Rh", "Rh", "Rh", "Rh", "Ga", "Rh", "Ga", "Rh", "Nb", "Rh", "Nb", "Rh", "Rh", "Nb", "Rh", "Nb", "Nb", "Rh", "Rh", "Rh", "Rh", "Rh", "Rh", "Rh", "Rh", "Rh", "Rh", "Nb", "Nb", "Nb", "Nb", "Nb", "Rh", "Rh", "Rh", "Rh", "Rh", "Rh", "Rh", "Rh", "Rh", "Rh", "Rh", "Rh", "Rh", "Rh", "Rh", "Nb", "Nb", "Nb", "Nb", "Nb", "Rh", "Rh", "Rh", "Rh", "Rh"], "cartesian_positions_angstrom": [[-5.089, 12.035, -15.384], [-1.705, 13.746, -15.347], [-1.296, 4.581, -15.31], [-0.455, 11.262, -15.29], [-0.152, 1.973, -15.312], [-2.525, 7.06, -15.293], [0.916, 8.779, -15.294], [-3.815, 9.554, -15.293], [-7.225, 7.815, -15.265], [2.127, 6.245, -15.27], [0.926, 4.083, -14.076], [-4.004, 14.063, -14.044], [-4.799, 7.531, -14.035], [-1.421, 9.103, -14.024], [-6.205, 9.921, -13.982], [-0.159, 6.687, -13.961], [-2.792, 11.663, -13.947], [-3.584, 5.027, -13.898], [-2.415, 2.614, -13.812], [3.096, 8.29, -13.766], [-4.992, 11.866, -12.791], [-1.653, 13.455, -12.687], [-0.118, 2.029, -12.554], [-1.169, 4.652, -12.556], [-3.903, 9.554, -12.524], [0.9, 8.762, -12.505], [-0.497, 11.174, -12.464], [-6.999, 7.512, -12.473], [-2.441, 7.103, -12.446], [2.169, 5.967, -12.458], [-6.363, 9.736, -11.405], [-1.835, 9.32, -11.306], [-3.326, 4.727, -11.311], [0.963, 4.08, -11.207], [-4.659, 7.283, -10.982], [-0.165, 6.706, -10.984], [-4.359, 14.74, -10.565], [0.442, 10.248, -10.164], [-0.82, 2.017, -10.101], [-4.195, 10.556, -10.021], [-3.959, 4.338, -8.842], [0.147, 4.2, -8.754], [3.966, 8.234, -8.663], [-4.05, 12.838, -8.725], [-0.118, 8.11, -8.611], [-4.32, 8.408, -8.524], [-1.946, 12.596, -7.412], [-6.424, 8.337, -7.274], [-6.156, 12.568, -7.314], [1.971, 8.266, -7.211], [-1.969, 4.244, -7.327], [-2.179, 8.29, -7.256], [-2.079, 10.484, -5.954], [-6.26, 6.254, -5.914], [-6.267, 10.462, -5.92], [2.082, 6.214, -5.859], [2.087, 10.458, -5.929], [-2.086, 6.234, -5.87], [0.0, 10.439, -4.326], [-4.176, 6.264, -4.326], [-4.176, 10.439, -4.326], [-4.176, 14.615, -4.326], [0.0, 2.088, -4.326], [0.0, 6.264, -4.326], [-4.176, 4.176, -2.748], [-4.176, 8.351, -2.748], [-4.176, 12.527, -2.748], [0.0, 0.0, -2.748], [0.0, 4.176, -2.748], [0.0, 8.351, -2.748], [-2.088, 12.527, -1.374], [-6.264, 8.351, -1.374], [-6.264, 12.527, -1.374], [2.088, 8.351, -1.374], [-2.088, 4.176, -1.374], [-2.088, 8.351, -1.374], [-2.088, 10.439, 0.0], [-6.264, 6.264, 0.0], [-6.264, 10.439, 0.0], [2.088, 6.264, 0.0], [2.088, 10.439, 0.0], [-2.088, 6.264, 0.0], [0.0, 10.439, 1.579], [-4.176, 6.264, 1.579], [-4.176, 10.439, 1.579], [-4.176, 14.615, 1.579], [0.0, 2.088, 1.579], [0.0, 6.264, 1.579], [-4.176, 4.176, 3.158], [-4.176, 8.351, 3.158], [-4.176, 12.527, 3.158], [0.0, 0.0, 3.158], [0.0, 4.176, 3.158], [0.0, 8.351, 3.158], [-2.088, 12.527, 4.531], [-6.264, 8.351, 4.531], [-6.264, 12.527, 4.531], [2.088, 8.351, 4.531], [-2.088, 4.176, 4.531], [-2.088, 8.351, 4.531], [-2.08, 10.416, 5.873], [-6.302, 6.272, 5.931], [-6.314, 10.452, 5.894], [2.089, 6.248, 5.946], [2.189, 10.46, 5.893], [-2.156, 6.26, 5.934], [0.065, 10.51, 7.37], [-4.2, 10.357, 7.404], [-0.035, 6.285, 7.493], [-4.261, 6.157, 7.575], [0.034, 2.124, 7.624], [-4.179, 14.594, 7.633], [0.338, 8.448, 8.928], [-3.625, 12.355, 8.991], [-4.25, 8.317, 9.04], [-0.12, 4.304, 9.222], [-0.462, 12.343, 9.192], [-8.162, 8.354, 9.22], [-2.434, 4.428, 10.335], [-1.469, 9.084, 10.496], [-2.233, 11.565, 10.827], [-6.074, 7.966, 10.866], [2.092, 8.082, 10.777], [1.27, 5.181, 11.142], [-3.652, 8.814, 11.343], [-1.932, 13.856, 11.579], [-4.845, 11.063, 11.594], [0.082, 0.588, 11.642], [-2.344, 6.508, 11.644], [-0.868, 2.917, 11.942], [-0.081, 10.766, 11.888], [-2.918, 4.215, 12.869], [1.421, 3.288, 12.816], [1.802, 9.414, 12.813], [-1.07, 8.313, 12.887], [-3.705, 12.922, 12.944], [-4.509, 6.627, 12.986], [-0.115, 5.627, 13.034], [-4.795, 15.351, 13.068], [-5.797, 9.13, 13.074], [-2.44, 10.5, 13.192], [2.277, 5.298, 14.344], [0.217, 1.178, 14.305], [-6.84, 6.962, 14.351], [-1.337, 12.891, 14.313], [-0.176, 10.444, 14.392], [-3.536, 8.656, 14.399], [0.979, 7.646, 14.412], [-0.962, 3.509, 14.458], [-2.279, 6.276, 14.432], [-4.851, 11.103, 14.52], [-3.258, 4.089, 15.715], [3.363, 7.412, 15.714], [-3.728, 13.24, 15.709], [1.285, 3.173, 15.747], [-1.205, 8.287, 15.736], [2.084, 9.846, 15.733], [-4.565, 6.552, 15.748], [-0.002, 5.644, 15.794], [-5.848, 9.029, 15.78], [-2.483, 10.781, 15.78], [-3.523, 8.681, 17.126], [2.34, 5.322, 17.064], [-0.173, 10.351, 17.096], [-6.892, 6.958, 17.078], [-1.046, 3.571, 17.14], [-2.274, 6.163, 17.14], [-4.775, 11.157, 17.157], [1.062, 7.766, 17.125], [-1.419, 12.838, 17.09], [0.218, 1.111, 17.124], [-5.833, 9.062, 18.516], [0.02, 5.702, 18.528], [-2.469, 10.77, 18.516], [3.365, 7.386, 18.519], [-3.324, 4.052, 18.511], [-4.573, 6.576, 18.508], [1.279, 3.222, 18.495], [-1.231, 8.246, 18.506], [-3.716, 13.248, 18.514], [2.083, 9.856, 18.496], [-4.778, 11.15, 19.903], [1.02, 7.77, 19.913], [-1.414, 12.868, 19.934], [0.238, 1.139, 19.893], [-2.27, 6.131, 19.798], [-3.542, 8.691, 19.888], [2.324, 5.3, 19.899], [-0.204, 10.311, 19.892], [-6.843, 6.984, 19.922], [-1.016, 3.587, 19.884]]}, "structure_relaxed_in_r2scan": {"lattice_angstrom": [[4.176, 8.351, 0.0], [-8.351, 8.351, 0.0], [-1.202, 6.206, 36.541]], "species": ["Rh", "Rh", "Rh", "Rh", "Rh", "Rh", "Rh", "Rh", "Rh", "Rh", "Nb", "Nb", "Nb", "Nb", "Rh", "Rh", "Rh", "Rh", "Nb", "Ga", "Ga", "Ga", "Rh", "Rh", "Rh", "Rh", "Rh", "Rh", "Rh", "Rh", "Ga", "Ga", "Ga", "Ga", "Sb", "Sb", "Sb", "Sb", "Sb", "Sb", "Ga", "Ga", "Ga", "Ga", "Ga", "Ga", "As", "As", "As", "As", "As", "As", "Ga", "Ga", "Ga", "Ga", "Ga", "Ga", "Sb", "Sb", "Sb", "Sb", "Sb", "Sb", "Ga", "Ga", "Ga", "Ga", "Ga", "Ga", "As", "As", "As", "As", "As", "As", "Ga", "Ga", "Ga", "Ga", "Ga", "Ga", "Sb", "Sb", "Sb", "Sb", "Sb", "Sb", "Ga", "Ga", "Ga", "Ga", "Ga", "Ga", "As", "As", "As", "As", "As", "As", "Ga", "Ga", "Ga", "Ga", "Ga", "Ga", "Sb", "Sb", "Sb", "Sb", "Sb", "Sb", "Ga", "Ga", "Ga", "Ga", "Ga", "Ga", "As", "As", "Rh", "Ga", "As", "As", "Rh", "As", "As", "Rh", "Ga", "Ga", "Ga", "Rh", "Rh", "Rh", "Rh", "Rh", "Rh", "Rh", "Ga", "Rh", "Ga", "Rh", "Nb", "Rh", "Nb", "Rh", "Rh", "Nb", "Rh", "Nb", "Nb", "Rh", "Rh", "Rh", "Rh", "Rh", "Rh", "Rh", "Rh", "Rh", "Rh", "Nb", "Nb", "Nb", "Nb", "Nb", "Rh", "Rh", "Rh", "Rh", "Rh", "Rh", "Rh", "Rh", "Rh", "Rh", "Rh", "Rh", "Rh", "Rh", "Rh", "Nb", "Nb", "Nb", "Nb", "Nb", "Rh", "Rh", "Rh", "Rh", "Rh"], "cartesian_positions_angstrom": [[-5.064, 12.017, -15.344], [-1.706, 13.696, -15.32], [-1.28, 4.545, -15.277], [-0.451, 11.234, -15.259], [-0.112, 1.96, -15.301], [-2.51, 7.042, -15.276], [0.9, 8.732, -15.266], [-3.802, 9.53, -15.244], [-7.207, 7.792, -15.227], [2.132, 6.214, -15.236], [0.941, 4.06, -14.058], [-3.994, 14.054, -13.987], [-4.763, 7.453, -14.047], [-1.404, 9.09, -14.004], [-6.175, 9.91, -13.988], [-0.174, 6.635, -13.946], [-2.789, 11.619, -13.894], [-3.561, 4.984, -13.91], [-2.379, 2.55, -13.847], [3.137, 8.274, -13.742], [-4.988, 11.831, -12.746], [-1.615, 13.417, -12.686], [-0.056, 2.022, -12.551], [-1.2, 4.597, -12.515], [-3.973, 9.503, -12.49], [0.936, 8.689, -12.506], [-0.432, 11.141, -12.471], [-6.888, 7.589, -12.419], [-2.437, 7.089, -12.436], [2.134, 5.985, -12.43], [-6.379, 9.764, -11.304], [-1.888, 9.377, -11.306], [-3.36, 4.738, -11.277], [0.941, 4.09, -11.185], [-4.625, 7.264, -10.952], [-0.184, 6.705, -10.984], [-4.342, 14.779, -10.618], [0.336, 10.246, -10.115], [-0.958, 2.117, -10.157], [-4.205, 10.546, -9.961], [-3.986, 4.37, -8.825], [0.155, 4.248, -8.72], [3.962, 8.318, -8.732], [-4.021, 12.875, -8.753], [-0.109, 8.068, -8.597], [-4.334, 8.383, -8.486], [-1.951, 12.607, -7.388], [-6.453, 8.344, -7.271], [-6.125, 12.578, -7.315], [1.981, 8.28, -7.219], [-1.966, 4.247, -7.313], [-2.182, 8.282, -7.242], [-2.085, 10.491, -5.955], [-6.268, 6.259, -5.906], [-6.263, 10.468, -5.922], [2.089, 6.224, -5.864], [2.086, 10.463, -5.93], [-2.087, 6.236, -5.863], [0.0, 10.439, -4.326], [-4.176, 6.264, -4.326], [-4.176, 10.439, -4.326], [-4.176, 14.615, -4.326], [0.0, 2.088, -4.326], [0.0, 6.264, -4.326], [-4.176, 4.176, -2.748], [-4.176, 8.351, -2.748], [-4.176, 12.527, -2.748], [0.0, 0.0, -2.748], [0.0, 4.176, -2.748], [0.0, 8.351, -2.748], [-2.088, 12.527, -1.374], [-6.264, 8.351, -1.374], [-6.264, 12.527, -1.374], [2.088, 8.351, -1.374], [-2.088, 4.176, -1.374], [-2.088, 8.351, -1.374], [-2.088, 10.439, 0.0], [-6.264, 6.264, 0.0], [-6.264, 10.439, 0.0], [2.088, 6.264, 0.0], [2.088, 10.439, 0.0], [-2.088, 6.264, 0.0], [0.0, 10.439, 1.579], [-4.176, 6.264, 1.579], [-4.176, 10.439, 1.579], [-4.176, 14.615, 1.579], [0.0, 2.088, 1.579], [0.0, 6.264, 1.579], [-4.176, 4.176, 3.158], [-4.176, 8.351, 3.158], [-4.176, 12.527, 3.158], [0.0, 0.0, 3.158], [0.0, 4.176, 3.158], [0.0, 8.351, 3.158], [-2.088, 12.527, 4.531], [-6.264, 8.351, 4.531], [-6.264, 12.527, 4.531], [2.088, 8.351, 4.531], [-2.088, 4.176, 4.531], [-2.088, 8.351, 4.531], [-2.059, 10.41, 5.874], [-6.3, 6.279, 5.928], [-6.303, 10.459, 5.887], [2.097, 6.243, 5.95], [2.191, 10.457, 5.894], [-2.149, 6.265, 5.926], [0.078, 10.474, 7.388], [-4.187, 10.359, 7.395], [-0.037, 6.292, 7.488], [-4.248, 6.157, 7.543], [0.044, 2.129, 7.598], [-4.168, 14.618, 7.633], [0.382, 8.417, 8.964], [-3.52, 12.379, 8.91], [-4.327, 8.308, 9.017], [-0.166, 4.284, 9.176], [-0.47, 12.356, 9.147], [-8.14, 8.392, 9.214], [-2.458, 4.473, 10.284], [-1.524, 9.083, 10.429], [-2.233, 11.579, 10.802], [-6.101, 7.977, 10.82], [2.147, 8.058, 10.8], [1.218, 5.039, 11.087], [-3.68, 8.818, 11.323], [-1.912, 13.867, 11.558], [-4.864, 11.06, 11.693], [0.089, 0.618, 11.665], [-2.333, 6.496, 11.631], [-0.942, 2.942, 11.895], [-0.105, 10.642, 11.892], [-3.042, 4.181, 12.837], [1.327, 3.242, 12.857], [1.821, 9.41, 12.848], [-1.126, 8.296, 12.896], [-3.665, 12.965, 12.948], [-4.518, 6.667, 12.972], [-0.075, 5.648, 13.011], [-4.802, 15.328, 13.061], [-5.798, 9.097, 13.069], [-2.461, 10.504, 13.19], [2.293, 5.271, 14.34], [0.195, 1.173, 14.31], [-6.846, 6.94, 14.344], [-1.33, 12.901, 14.305], [-0.202, 10.418, 14.404], [-3.535, 8.652, 14.398], [0.982, 7.638, 14.386], [-1.006, 3.546, 14.42], [-2.269, 6.238, 14.406], [-4.878, 11.119, 14.504], [-3.275, 4.085, 15.692], [3.361, 7.397, 15.712], [-3.74, 13.239, 15.706], [1.26, 3.171, 15.727], [-1.212, 8.286, 15.708], [2.083, 9.851, 15.714], [-4.57, 6.547, 15.728], [-0.003, 5.66, 15.769], [-5.846, 9.038, 15.757], [-2.491, 10.767, 15.784], [-3.522, 8.672, 17.102], [2.328, 5.317, 17.046], [-0.18, 10.349, 17.094], [-6.888, 6.96, 17.07], [-1.039, 3.57, 17.109], [-2.278, 6.164, 17.121], [-4.786, 11.153, 17.135], [1.054, 7.772, 17.1], [-1.429, 12.835, 17.077], [0.207, 1.114, 17.119], [-5.842, 9.063, 18.488], [0.01, 5.697, 18.504], [-2.479, 10.764, 18.508], [3.358, 7.38, 18.496], [-3.322, 4.048, 18.494], [-4.576, 6.569, 18.486], [1.267, 3.217, 18.488], [-1.24, 8.236, 18.484], [-3.723, 13.248, 18.488], [2.084, 9.86, 18.49], [-4.779, 11.147, 19.884], [1.03, 7.771, 19.877], [-1.417, 12.852, 19.906], [0.229, 1.124, 19.875], [-2.276, 6.124, 19.779], [-3.55, 8.679, 19.87], [2.31, 5.294, 19.875], [-0.201, 10.316, 19.867], [-6.855, 6.988, 19.887], [-1.024, 3.595, 19.878]]}}, {"contact_face": "(100)", "contact_strains_percent": [-3.4, -3.4], "area_angstrom2": 69.7, "formula": "As15Ga36Nb15Rh50Sb16", "electron_barrier_eV": 0.12, "hole_barrier_eV": 0.29, "interface_energy_J_per_m2": 0.55, "rough_electron_barriers_at_the_semiconductors_upper_and_lower_faces_from_the_field_in_its_middle_eV": [0.18, 0.06], "depth_of_the_deepest_atom_whose_bonding_differs_from_the_bulks_angstrom": 4.3, "k_mesh": [4, 4, 1], "largest_force_eV_per_angstrom": 0.061, "relaxation_settled": true, "thickest_mixed_layer_angstrom": 2.4, "contact_atoms": 65, "contact_atoms_over_3.6_angstrom_from_the_semiconductors": 30, "structure_from_the_learned_potential": {"lattice_angstrom": [[8.351, 0.0, 0.0], [0.0, 8.351, 0.0], [0.263, 0.099, 36.741]], "species": ["Rh", "Nb", "Nb", "Rh", "Rh", "Nb", "Nb", "Nb", "Rh", "Rh", "Rh", "Rh", "Rh", "Rh", "Rh", "Ga", "Ga", "Ga", "Rh", "Rh", "Ga", "Sb", "Sb", "Sb", "Sb", "Ga", "Ga", "Ga", "Ga", "As", "As", "As", "As", "Ga", "Ga", "Ga", "Ga", "Sb", "Sb", "Sb", "Sb", "Ga", "Ga", "Ga", "Ga", "As", "As", "As", "As", "Ga", "Ga", "Ga", "Ga", "Sb", "Sb", "Sb", "Sb", "Ga", "Ga", "Ga", "Ga", "As", "As", "As", "As", "Ga", "Ga", "Ga", "Ga", "Sb", "Sb", "Sb", "Sb", "Ga", "Ga", "Rh", "As", "As", "Ga", "Ga", "As", "Ga", "Rh", "Rh", "Ga", "Rh", "Rh", "Rh", "Ga", "Rh", "Rh", "Ga", "Rh", "Nb", "Nb", "Rh", "Nb", "Nb", "Rh", "Nb", "Rh", "Rh", "Rh", "Rh", "Rh", "Rh", "Rh", "Rh", "Rh", "Rh", "Rh", "Rh", "Rh", "Rh", "Rh", "Rh", "Rh", "Nb", "Nb", "Nb", "Nb", "Nb", "Rh", "Rh", "Rh", "Rh", "Rh", "Rh", "Rh", "Rh", "Rh", "Rh"], "cartesian_positions_angstrom": [[6.209, 5.705, -14.72], [0.376, 4.915, -14.637], [3.718, 6.528, -14.631], [1.246, 7.368, -14.578], [7.761, 2.431, -14.583], [7.094, 8.25, -14.598], [1.929, 1.645, -14.58], [5.261, 3.19, -14.574], [2.83, 4.123, -14.504], [4.534, 0.614, -14.505], [7.772, 6.405, -12.689], [0.42, 0.659, -12.67], [3.607, 2.353, -12.624], [4.668, 5.093, -12.611], [1.001, 3.343, -12.583], [6.939, 4.074, -12.543], [2.83, 0.018, -12.516], [5.575, 7.515, -12.435], [6.213, 1.63, -12.374], [2.082, 6.095, -12.126], [2.774, 4.01, -11.074], [8.111, 2.093, -10.505], [4.081, 6.344, -10.298], [0.228, 6.333, -10.273], [4.674, 1.99, -10.258], [8.301, 4.176, -8.758], [0.02, 0.076, -8.716], [4.216, 4.161, -8.666], [4.151, 0.038, -8.582], [6.289, 8.342, -7.294], [6.277, 4.203, -7.284], [2.064, 0.039, -7.269], [2.068, 4.128, -7.34], [6.27, 6.274, -5.894], [6.263, 2.093, -5.911], [2.081, 6.239, -5.929], [2.088, 2.111, -5.888], [8.351, 6.264, -4.326], [0.0, 2.088, -4.326], [4.176, 6.264, -4.326], [4.176, 2.088, -4.326], [0.0, 0.0, -2.748], [0.0, 4.176, -2.748], [4.176, 0.0, -2.748], [4.176, 4.176, -2.748], [6.264, 8.351, -1.374], [6.264, 4.176, -1.374], [2.088, 0.0, -1.374], [2.088, 4.176, -1.374], [6.264, 6.264, 0.0], [6.264, 2.088, 0.0], [2.088, 6.264, 0.0], [2.088, 2.088, 0.0], [8.351, 6.264, 1.579], [0.0, 2.088, 1.579], [4.176, 6.264, 1.579], [4.176, 2.088, 1.579], [0.0, 0.0, 3.158], [0.0, 4.176, 3.158], [4.176, 0.0, 3.158], [4.176, 4.176, 3.158], [6.264, 8.351, 4.531], [6.264, 4.176, 4.531], [2.088, 0.0, 4.531], [2.088, 4.176, 4.531], [6.237, 6.22, 5.888], [6.259, 2.134, 5.96], [2.088, 6.232, 5.882], [2.088, 2.137, 5.972], [4.179, 2.814, 7.458], [4.166, 5.919, 7.468], [0.01, 5.819, 7.47], [-0.017, 2.267, 7.624], [8.166, 8.179, 8.478], [4.013, 1.365, 9.709], [4.087, 6.957, 9.821], [6.167, 0.093, 9.978], [1.821, 8.077, 9.968], [0.413, 5.071, 10.065], [6.073, 5.61, 10.327], [3.047, 4.563, 10.313], [8.233, 2.426, 10.516], [1.992, 6.239, 11.69], [7.323, 4.3, 11.977], [4.014, 2.485, 12.028], [6.434, 1.645, 12.033], [0.87, 0.716, 12.053], [1.622, 3.432, 12.083], [3.297, 8.287, 12.189], [4.578, 4.953, 12.177], [5.675, 7.452, 12.175], [8.03, 6.77, 12.199], [8.126, 2.515, 14.023], [0.67, 4.95, 14.114], [5.68, 3.372, 14.098], [4.694, 0.867, 14.118], [7.233, 0.101, 14.147], [2.198, 1.662, 14.18], [6.497, 5.839, 14.174], [3.952, 6.569, 14.228], [3.127, 4.1, 14.234], [1.424, 7.452, 14.195], [6.445, 1.662, 16.114], [3.101, 8.329, 16.143], [8.119, 6.665, 16.163], [4.794, 4.991, 16.161], [1.421, 3.313, 16.141], [7.291, 4.151, 16.129], [3.946, 2.484, 16.174], [0.596, 0.822, 16.138], [5.609, 7.512, 16.12], [2.27, 5.809, 16.176], [8.118, 2.48, 18.147], [4.776, 0.821, 18.149], [1.445, 7.506, 18.149], [6.447, 5.822, 18.136], [3.101, 4.144, 18.159], [5.612, 3.312, 18.164], [2.278, 1.646, 18.137], [7.281, 8.333, 18.147], [3.949, 6.672, 18.151], [0.59, 5.0, 18.15], [6.43, 1.647, 20.153], [3.112, 8.345, 20.162], [8.134, 6.67, 20.111], [4.766, 4.983, 20.133], [1.438, 3.316, 20.158], [7.281, 4.148, 20.117], [3.941, 2.487, 20.197], [0.59, 0.817, 20.162], [5.617, 7.498, 20.128], [2.282, 5.83, 20.143]]}, "structure_relaxed_in_r2scan": {"lattice_angstrom": [[8.351, 0.0, 0.0], [0.0, 8.351, 0.0], [0.249, 0.113, 36.756]], "species": ["Rh", "Nb", "Nb", "Rh", "Rh", "Nb", "Nb", "Nb", "Rh", "Rh", "Rh", "Rh", "Rh", "Rh", "Rh", "Ga", "Ga", "Ga", "Rh", "Rh", "Ga", "Sb", "Sb", "Sb", "Sb", "Ga", "Ga", "Ga", "Ga", "As", "As", "As", "As", "Ga", "Ga", "Ga", "Ga", "Sb", "Sb", "Sb", "Sb", "Ga", "Ga", "Ga", "Ga", "As", "As", "As", "As", "Ga", "Ga", "Ga", "Ga", "Sb", "Sb", "Sb", "Sb", "Ga", "Ga", "Ga", "Ga", "As", "As", "As", "As", "Ga", "Ga", "Ga", "Ga", "Sb", "Sb", "Sb", "Sb", "Ga", "Ga", "Rh", "As", "As", "Ga", "Ga", "As", "Ga", "Rh", "Rh", "Ga", "Rh", "Rh", "Rh", "Ga", "Rh", "Rh", "Ga", "Rh", "Nb", "Nb", "Rh", "Nb", "Nb", "Rh", "Nb", "Rh", "Rh", "Rh", "Rh", "Rh", "Rh", "Rh", "Rh", "Rh", "Rh", "Rh", "Rh", "Rh", "Rh", "Rh", "Rh", "Rh", "Nb", "Nb", "Nb", "Nb", "Nb", "Rh", "Rh", "Rh", "Rh", "Rh", "Rh", "Rh", "Rh", "Rh", "Rh"], "cartesian_positions_angstrom": [[6.206, 5.696, -14.713], [0.37, 4.9, -14.662], [3.711, 6.544, -14.662], [1.212, 7.355, -14.601], [7.767, 2.399, -14.596], [7.084, 8.242, -14.651], [1.935, 1.628, -14.629], [5.272, 3.183, -14.601], [2.85, 4.104, -14.561], [4.532, 0.63, -14.542], [7.803, 6.448, -12.709], [0.41, 0.675, -12.713], [3.616, 2.344, -12.641], [4.603, 5.087, -12.642], [1.011, 3.34, -12.634], [6.944, 4.11, -12.561], [2.819, 0.022, -12.528], [5.556, 7.495, -12.496], [6.214, 1.649, -12.368], [2.082, 6.115, -12.109], [2.752, 3.999, -11.128], [8.145, 2.09, -10.548], [4.091, 6.342, -10.325], [0.22, 6.33, -10.28], [4.636, 1.985, -10.284], [8.287, 4.169, -8.781], [0.034, 0.09, -8.737], [4.229, 4.151, -8.662], [4.149, 0.027, -8.585], [6.294, 8.346, -7.301], [6.286, 4.191, -7.266], [2.065, 0.033, -7.258], [2.065, 4.133, -7.35], [6.272, 6.276, -5.897], [6.26, 2.083, -5.911], [2.08, 6.23, -5.936], [2.092, 2.116, -5.892], [8.351, 6.264, -4.326], [0.0, 2.088, -4.326], [4.176, 6.264, -4.326], [4.176, 2.088, -4.326], [0.0, 0.0, -2.748], [0.0, 4.176, -2.748], [4.176, 0.0, -2.748], [4.176, 4.176, -2.748], [6.264, 8.351, -1.374], [6.264, 4.176, -1.374], [2.088, 0.0, -1.374], [2.088, 4.176, -1.374], [6.264, 6.264, 0.0], [6.264, 2.088, 0.0], [2.088, 6.264, 0.0], [2.088, 2.088, 0.0], [8.351, 6.264, 1.579], [0.0, 2.088, 1.579], [4.176, 6.264, 1.579], [4.176, 2.088, 1.579], [0.0, 0.0, 3.158], [0.0, 4.176, 3.158], [4.176, 0.0, 3.158], [4.176, 4.176, 3.158], [6.264, 8.351, 4.531], [6.264, 4.176, 4.531], [2.088, 0.0, 4.531], [2.088, 4.176, 4.531], [6.23, 6.217, 5.906], [6.245, 2.13, 5.967], [2.116, 6.231, 5.89], [2.108, 2.135, 5.979], [4.183, 2.841, 7.503], [4.173, 5.91, 7.5], [0.037, 5.747, 7.456], [-0.01, 2.256, 7.597], [8.177, 8.143, 8.386], [4.154, 1.377, 9.77], [4.053, 7.121, 9.796], [6.256, 0.057, 9.975], [1.748, 8.027, 10.001], [0.42, 5.031, 10.111], [6.041, 5.692, 10.346], [3.108, 4.582, 10.34], [8.179, 2.438, 10.496], [1.981, 6.241, 11.698], [7.282, 4.304, 11.991], [3.988, 2.544, 12.064], [6.409, 1.667, 12.02], [0.834, 0.727, 12.038], [1.564, 3.42, 12.068], [3.272, 8.325, 12.176], [4.614, 4.991, 12.214], [5.644, 7.496, 12.197], [7.992, 6.76, 12.202], [8.114, 2.526, 14.02], [0.655, 4.97, 14.112], [5.663, 3.384, 14.135], [4.696, 0.888, 14.143], [7.213, 0.101, 14.162], [2.193, 1.665, 14.181], [6.464, 5.849, 14.176], [3.937, 6.601, 14.225], [3.094, 4.113, 14.213], [1.405, 7.476, 14.187], [6.442, 1.678, 16.11], [3.091, 8.347, 16.144], [8.105, 6.676, 16.18], [4.773, 5.007, 16.149], [1.41, 3.325, 16.144], [7.282, 4.169, 16.135], [3.924, 2.5, 16.176], [0.587, 0.827, 16.137], [5.602, 7.521, 16.128], [2.25, 5.824, 16.168], [8.102, 2.493, 18.137], [4.77, 0.833, 18.144], [1.432, 7.517, 18.145], [6.431, 5.834, 18.138], [3.09, 4.161, 18.154], [5.596, 3.328, 18.153], [2.268, 1.658, 18.142], [7.272, 8.338, 18.146], [3.928, 6.684, 18.149], [0.578, 5.007, 18.148], [6.417, 1.658, 20.125], [3.103, 8.346, 20.151], [8.124, 6.68, 20.107], [4.757, 4.991, 20.128], [1.431, 3.33, 20.152], [7.269, 4.16, 20.125], [3.926, 2.496, 20.169], [0.577, 0.834, 20.148], [5.601, 7.502, 20.131], [2.273, 5.839, 20.14]]}}], "notes_on_the_results": {"notes": ["at electron barriers under 0.19 eV the Fermi level is inside r²SCAN's own conduction band, whose electrons may hold the barrier up", "in all of its cells the two crystals have mixed, so the interface isn't abrupt: the barrier there is that of the mixed layer found, and not of the contact's own crystal and face, and the interface energy includes the heat of that reaction, as far as this thin cell and short search let it go", "the search could add or remove atoms at the chemical potentials given, as if from a reservoir, and the interface energy includes what that gained; had the two crystals been their only source, with pure elements left over or the alloy's proportions shifted, the same cells would give 0.96 J/m², or less if those elements reacted in turn", "along (001) this ordered alloy is a stack of pure planes, and the search tried only three of each face's four endings, so which parent compound's layer meets the contact, and a surplus of up to a plane, may come from that limit or from only a slight preference"]}, "run_times": ["structure search with the learned potential PET-MAD, 3 runs (132 to 191 atoms): 523 to 2,115 s each on 16 vCPUs (AMD EPYC, Intel Xeon).", "r²SCAN relaxation in our DFT code (191 atoms): 367 s on 60 vCPUs (Intel Xeon).", "r²SCAN single point in our DFT code (191 atoms): 632 s on 60 vCPUs (Intel Xeon).", "r²SCAN relaxation in our DFT code (132 atoms): 374 s on 16 vCPUs (Intel Xeon).", "r²SCAN single point in our DFT code (132 atoms): 548 s on 16 vCPUs (Intel Xeon)."]}